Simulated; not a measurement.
{"formula": "Li6Co2O7", "space_group": "P-1", "property": "electric field gradients and quadrupole couplings", "method": {"name": "r²SCAN+U (U = 2.3 eV on Co)", "program": "dft", "known_error": "In our tests on 74 crystals, none a known magnet or with a U, 83 quadrupole couplings lay typically 10% from the measured ones, but small ones can be far off, and in four salts with nearly degenerate d orbitals Fe's Mössbauer splittings were mostly 1.6 to 3 times too large."}, "notes": ["The gradients are for atoms at rest. Vzz is the tensor's principal value of largest size. A coupling is the size of eQVzz/h, for the isotope's tabulated quadrupole moment Q (Stone, IAEA, INDC(NDS)-0833, 2021). A site's number counts its element's sites in the structure's order.", "The gradients are those of the magnetic state, whose order, uneven filling of the orbitals or slight distortion can give a site a gradient or an asymmetry that the structure's symmetry forbids. Where it makes a site's atoms differ, the largest is given. An NQR line leaves out the hyperfine field of that order, which would split it.", "The remaining notes are on the crystal's structure and ground state.", "In our tests on oxides, the gap in r²SCAN with a U missed measured ones by 0.5 eV on average, and was about as often too wide as too narrow.", "r²SCAN+U can choose the wrong magnetic order, or give one to a crystal that really has none."], "caution": "Some of these results are doubtful; see the notes after them.", "values": {"sites": {"Li1": {"Vzz_1e21_V_per_m2": 0.083, "asymmetry": 0.56, "isotope": "7Li", "quadrupole_coupling_size_MHz": 0.08, "highest_NQR_line_MHz": 0.042}, "Li2": {"Vzz_1e21_V_per_m2": 0.19, "asymmetry": 0.92, "isotope": "7Li", "quadrupole_coupling_size_MHz": 0.184, "highest_NQR_line_MHz": 0.104}, "Li3": {"Vzz_1e21_V_per_m2": 0.27, "asymmetry": 0.53, "isotope": "7Li", "quadrupole_coupling_size_MHz": 0.258, "highest_NQR_line_MHz": 0.135}, "Co": {"Vzz_1e21_V_per_m2": -13.6, "asymmetry": 0.14, "Vzz_axis": "towards a neighbouring O", "isotope": "59Co", "quadrupole_coupling_size_MHz": 138, "highest_NQR_line_MHz": 29.5}, "O1": {"Vzz_1e21_V_per_m2": 15.4, "asymmetry": 0.14, "isotope": "17O", "quadrupole_coupling_size_MHz": 9.56, "highest_NQR_line_MHz": 2.86}, "O2": {"Vzz_1e21_V_per_m2": -10.4, "asymmetry": 0.32, "isotope": "17O", "quadrupole_coupling_size_MHz": 6.46, "highest_NQR_line_MHz": 1.9}, "O3": {"Vzz_1e21_V_per_m2": 11.9, "asymmetry": 0.62, "isotope": "17O", "quadrupole_coupling_size_MHz": 7.37, "highest_NQR_line_MHz": 2.08}, "O4": {"Vzz_1e21_V_per_m2": -9.36, "asymmetry": 0.43, "isotope": "17O", "quadrupole_coupling_size_MHz": 5.8, "highest_NQR_line_MHz": 1.68}}}, "structure": {"cell": {"a": 4.845, "b": 4.94, "c": 5.614, "alpha": 88.25, "beta": 73.31, "gamma": 79.48}, "sites": [["Li", "2i", 0.2649, 0.5772, 0.4416], ["Li", "2i", 0.2666, 0.1322, 0.1646], ["Li", "2i", 0.2816, 0.1356, 0.7038], ["Co", "2i", 0.2513, 0.6339, 0.9322], ["O", "1a", 0, 0, 0], ["O", "2i", -0.0036, 0.494, 0.2258], ["O", "2i", 0.4645, 0.7598, 0.6453], ["O", "2i", 0.4795, 0.714, 0.1211]], "relaxed_in": "r²SCAN+U (U = 2.3 eV on Co)", "starting_structure": "a calculated one from the Open Quantum Materials Database"}, "ground_state": {"method": "r²SCAN+U", "program": "dft", "energy_above_hull_meV_per_atom": 47, "magnetic_order": "antiferromagnetic"}, "notes_on_the_results": {"notes": ["By Löwdin's projections, Co's d orbitals hold 7.09 electrons, and dxy + dx²−y² − (dxz + dyz)/2 − dz² is −0.57, with z along the axis of Vzz. These counts move charge from anions to cations, so they compare only between sites with like neighbours, and to about 0.03 electron. A positive imbalance makes Vzz more positive, but uneven p orbitals, which aren't counted, often outweigh it.", "Where the asymmetry is near 1, Vzz's sign and axis say little.", "The remaining notes are on the crystal's structure and ground state.", "The electrons with a U may settle in several states, and this is the lowest that a search found in this cell."]}, "run_times": {"this_property": ["r²SCAN+U single point with electric field gradients (30 atoms, 160 k-points, spin-polarised): 41 s on 16 vCPUs (AMD EPYC).", "r²SCAN+U single point (30 atoms, 160 k-points, spin-polarised): 57 s on 16 vCPUs (AMD EPYC).", "Together these used 26 vCPU-minutes."]}}